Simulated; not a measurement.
{"formula": "Ca4Pd3", "space_group": "R-3m", "property": "electric field gradients and quadrupole couplings", "method": {"name": "r²SCAN", "program": "our DFT code", "known_error": "In our tests on 74 crystals, 83 quadrupole couplings of various elements lay typically 10% from the measured ones, and within 25% four times in five, though small ones can be far off."}, "notes": ["The gradients are for atoms at rest. Vzz is the tensor's principal value of largest size. A coupling is the size of eQVzz/h, for the isotope's tabulated quadrupole moment Q (Stone, IAEA, INDC(NDS)-0833, 2021). A site's number counts its element's sites in the structure's order."], "caution": "Some of these results are doubtful; see the notes after them.", "values": {"sites": {"Ca1": {"Vzz_1e21_V_per_m2": -1.84, "asymmetry": 0.0, "Vzz_axis": "along c (towards a neighbouring Pd)", "isotope": "43Ca", "quadrupole_coupling_size_MHz": 1.82, "highest_NQR_line_MHz": 0.39}, "Ca2": {"Vzz_1e21_V_per_m2": 1.78, "asymmetry": 0.0, "Vzz_axis": "along c (towards a neighbouring Pd)", "isotope": "43Ca", "quadrupole_coupling_size_MHz": 1.75, "highest_NQR_line_MHz": 0.375}, "Pd1": {"Vzz_1e21_V_per_m2": 0.39, "asymmetry": 0.0, "isotope": "105Pd", "quadrupole_coupling_size_MHz": 6.27, "highest_NQR_line_MHz": 1.88}, "Pd2": {"Vzz_1e21_V_per_m2": null}}}, "structure": {"cell": {"a": 4.961, "c": 24.299}, "sites": [["Ca", "6c", 0, 0, 0.1246], ["Ca", "6c", 0, 0, 0.3749], ["Pd", "3a", 0, 0, 0], ["Pd", "6c", 0, 0, 0.252]], "relaxed_in": "r²SCAN", "starting_structure": "a calculated one from the Alexandria database"}, "ground_state": {"method": "r²SCAN", "program": "our DFT code", "energy_above_hull_meV_per_atom": 34, "magnetic_order": "none"}, "notes_on_the_results": {"notes": ["In 10²¹ V/m², Vzz comes out as −0.11 (asymmetry 0.00) at Pd2. That isn't given as a value, since it changes much with the k-points.", "The gradient at Pd1 is what is left of large parts that cancel. In our repeats of gradients over 0.3 × 10²¹ V/m² that passed our other checks, our DFT code's and VASP's sizes differed by over a quarter at 3 of 36 sites of Pd and 12 of 55 of Pt.", "At Pd1, a coarser mesh of k-points may change the gradient by up to a quarter, or by 0.04 × 10²¹ V/m² where it is small.", "The remaining notes are on the crystal's structure and ground state.", "Another structure of this formula, one built by analogy with a form of Ca₄Rh₃, in space group C2/c, lies 29 meV per atom below the crystal."]}, "run_times": {"this_property": ["Our DFT code, r²SCAN single point with electric field gradients, 2 runs (7 atoms): 6 s (1,323 k-points) and 10 s (2,704 k-points) on 16 vCPUs (AMD EPYC)."]}}